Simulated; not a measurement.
{"formula": "Ti2Bi", "space_group": "I4/mmm", "property": "electric field gradients and quadrupole couplings", "method": {"name": "r²SCAN", "program": "dft", "known_error": "In our tests on 74 crystals, none a known magnet or with a U, 83 quadrupole couplings lay typically 10% from the measured ones, but small ones can be far off, and in four salts with nearly degenerate d orbitals Fe's Mössbauer splittings were mostly 1.6 to 3 times too large."}, "notes": ["The gradients are for atoms at rest. Vzz is the tensor's principal value of largest size. A coupling is the size of eQVzz/h, for the isotope's tabulated quadrupole moment Q (Stone, IAEA, INDC(NDS)-0833, 2021, and for Bi arXiv:2503.19488). The gradients are calculated with harder PAW data than usual, which can change the gradients at elements other than Bi by about a tenth.", "Spin–orbit coupling is left out, which can move the gradients at and beside Bi. In our tests it moved some heavy elements' by next to nothing, and Bi's in Bi₂Se₃ by over half.", "The gradients are those of the magnetic state, whose order, uneven filling of the orbitals or slight distortion can give a site a gradient or an asymmetry that the structure's symmetry forbids. Where it makes a site's atoms differ, the largest is given. An NQR line leaves out the hyperfine field of that order, which would split it.", "The remaining notes are on the crystal's structure and ground state.", "A crystal with this formula and space group has been made, but this one began from another, predicted structure, and needn't have the same arrangement of atoms."], "caution": "Some of these results are doubtful; see the notes after them.", "values": {"sites": {"Ti": {"Vzz_1e21_V_per_m2": -1.85, "asymmetry": 0.0, "isotope": "49Ti", "quadrupole_coupling_size_MHz": 11.1, "highest_NQR_line_MHz": 2.37}, "Bi": {"Vzz_1e21_V_per_m2": 1.33, "asymmetry": 0.0, "Vzz_axis": "along c (towards a neighbouring Ti)", "isotope": "209Bi", "quadrupole_coupling_size_MHz": 13.6, "highest_NQR_line_MHz": 2.26}}}, "structure": {"cell": {"a": 3.591, "c": 9.011}, "sites": [["Ti", "4e", 0, 0, 0.3307], ["Bi", "2a", 0, 0, 0]], "relaxed_in": "r²SCAN", "starting_structure": "a calculated one from the Open Quantum Materials Database"}, "ground_state": {"method": "r²SCAN", "program": "dft", "energy_above_hull_meV_per_atom": 61, "magnetic_order": "ferromagnetic"}, "notes_on_the_results": {"notes": ["By Löwdin's projections, Bi's p orbital along the axis of Vzz holds 1.27 electrons, and the two across it 1.24 each on average. These counts move charge from anions to cations, so they compare only between sites with like neighbours, and to about 0.03 electron. In our tests an imbalance of under 0.2 electron followed the gradient poorly.", "At Ti, a coarser mesh of k-points may change the gradient by up to a quarter, or by 0.04 × 10²¹ V/m² where it is small.", "The remaining notes are on the crystal's structure and ground state.", "The crystal lies 61 meV per atom above another structure of this formula, one from the Materials Project in space group I4/mmm too but with its atoms arranged differently.", "DFT often gives a metal weak moments that the real one lacks, so this one's may not be real."]}, "run_times": {"this_property": ["r²SCAN single point with electric field gradients, 2 runs (3 atoms, spin-polarised, 800 eV cutoff): 61 s (6,912 k-points) and 1.9 min (18,432 k-points) on 16 vCPUs (AMD EPYC).", "r²SCAN single point (3 atoms, 4,000 k-points, spin-polarised): 66 s on 4 vCPUs (AMD EPYC).", "Together these used 51 vCPU-minutes."]}}